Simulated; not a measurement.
{"formula": "SbAsSe3", "space_group": "Pnma", "property": "infrared spectrum", "method": {"name": "r²SCAN+rVV10, from the harmonic vibrations at Γ and the Born charges, with the response to a field in r²SCAN", "program": "dft", "known_error": "In our tests of r²SCAN on 200 measured infrared and Raman lines of 41 crystals, half of the frequencies were within 1.6% and nine in ten within 7%, soft ones worst, but no intensity was compared with a measurement."}, "notes": ["By symmetry, the optical modes are 10Ag + 5B1g + 10B2g + 5B3g, seen in Raman spectra alone; 9B1u + 4B2u + 9B3u, seen in infrared spectra alone; and 5Au, seen in neither.", "The lines are at their harmonic, transverse frequencies. Stability away from Γ wasn't calculated. Only some are described one by one, mostly the strongest. Intensities are areas, averaged over directions and for a mole of the formula as it's written. A relative one has the largest as 100. Brackets give the direction of the field that is absorbed. Only the main shares of the kinetic energy are given. A line with no motion named may still stretch bonds.", "The values leave out spin–orbit coupling.", "The remaining notes are on the crystal's structure and ground state.", "Without spin–orbit coupling, a narrow gap in r²SCAN+rVV10 of a compound of Sb, Te, Hg or Tl can be too wide as well as too narrow."], "structure": {"cell": {"a": 9.62, "b": 3.873, "c": 13.865}, "sites": [["Sb", "4c", 0.0292, 0.25, 0.1361], ["As", "4c", 0.147, 0.25, 0.5549], ["Se", "4c", 0.1656, 0.25, 0.9725], ["Se", "4c", 0.2992, 0.25, 0.71], ["Se", "4c", 0.5021, 0.25, 0.1199]], "relaxed_in": "r²SCAN+rVV10", "starting_structure": "a calculated one from the Alexandria database"}, "values": {"infrared_active_lines": 22, "strongest_line_cm-1": 79, "its_intensity_km_per_mol": 1440, "total_intensity_km_per_mol": 3379, "highest_polar_longitudinal_frequency_cm-1": 241, "lines": [{"frequency_cm-1": 20, "symmetry": "B1u (∥ c)", "relative_intensity": 0, "raman_active": false, "kinetic_energy": "Se 45%, Sb 33%, As 22%"}, {"frequency_cm-1": 56, "symmetry": "B3u (∥ a)", "relative_intensity": 28, "raman_active": false, "kinetic_energy": "As 46%, Se 41%"}, {"frequency_cm-1": 77, "symmetry": "B3u (∥ a)", "relative_intensity": 57, "raman_active": false, "kinetic_energy": "Se 74%, As 16%", "motion": "stretches As–Se"}, {"frequency_cm-1": 79, "symmetry": "B2u (∥ b)", "relative_intensity": 100, "raman_active": false, "kinetic_energy": "Se 52%, As 36%", "motion": "stretches As–Se"}, {"frequency_cm-1": 131, "symmetry": "B2u (∥ b)", "relative_intensity": 7, "raman_active": false, "kinetic_energy": "Se 82%, Sb 18%", "motion": "stretches Sb–Se"}, {"frequency_cm-1": 144, "symmetry": "B2u (∥ b)", "relative_intensity": 10, "raman_active": false, "kinetic_energy": "Se 83%", "motion": "stretches As–Se"}, {"frequency_cm-1": 193, "symmetry": "B3u (∥ a)", "relative_intensity": 6, "raman_active": false, "kinetic_energy": "Se 65%, As 18%, Sb 17%", "motion": "stretches Sb–Se"}, {"frequency_cm-1": 194, "symmetry": "B1u (∥ c)", "relative_intensity": 13, "raman_active": false, "kinetic_energy": "Se 59%, Sb 23%, As 18%", "motion": "stretches Sb–Se"}, {"frequency_cm-1": 231, "symmetry": "B1u (∥ c)", "relative_intensity": 5, "raman_active": false, "kinetic_energy": "As 56%, Se 39%", "motion": "stretches As–Se"}, {"frequency_cm-1": 241, "symmetry": "B3u (∥ a)", "relative_intensity": 0, "raman_active": false, "kinetic_energy": "As 51%, Se 41%", "motion": "stretches As–Se"}], "all_absorbing_lines_cm-1": [20, 41, 54, 56, 69, 77, 79, 90, 98, 102, 131, 140, 142, 144, 147, 150, 193, 194, 213, 213, 231, 241], "their_relative_intensities": [0, 0, 3, 28, 0, 57, 100, 1, 0, 0, 7, 0, 0, 10, 2, 0, 6, 13, 2, 0, 5, 0]}, "ground_state": {"method": "r²SCAN+rVV10", "program": "dft", "energy_above_hull_meV_per_atom": 14, "magnetic_order": "none"}, "notes_on_the_results": {"notes": ["The Born charges, as means over directions and each element's atoms, are 4.53 for Sb, 5.31 for As and −3.28 for Se."]}, "run_times": {"this_property": ["r²SCAN+rVV10 finite-difference Γ-point phonons with their ground state (20 atoms, 72 k-points): 22 min on 16 vCPUs (AMD EPYC).", "r²SCAN DFPT permittivity and Born charges with their ground state (20 atoms, 72 k-points, 144-point k-mesh for the field's response in a reduced basis): 25 min on 16 vCPUs (AMD EPYC).", "r²SCAN DFPT permittivity and Born charges with their ground state (20 atoms, 312 k-points, 2,080-point k-mesh for the field's response in a reduced basis): 65 min on 32 vCPUs (Intel Xeon).", "Together these used 47 vCPU-hours."]}}